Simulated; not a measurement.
{"formula": "Bi2MgVO6", "space_group": "P2_1/c", "property": "band gap", "method": {"name": "HSE06, without phonons or spin–orbit coupling, but for the values that name the coupling", "program": "dft", "known_error": "In our tests on seven magnetic oxides of Ti or V, HSE06's gap was 0.9 to 2.2 eV wider than the measured one."}, "notes": ["The least direct gap is taken within one spin.", "HSE06's band edges were sought on its k-mesh, at points where the ground state's bands lie at or near their edges, and where its own levels pointed to a narrower gap. So a place that symmetry doesn't fix is usually taken from those bands, and is only rough.", "Excitations within a partly filled d shell can absorb light far below this gap.", "That is with the moments along c, and is only an estimate, since a magnet's band edges may be other states in the two methods.", "Coordinates of k are in the reciprocal axes of the conventional cell.", "The remaining notes are on the crystal's structure and ground state.", "r²SCAN+U can choose the wrong magnetic order, or give one to a crystal that really has none.", "A U can give moments to a compound with one d electron that really has none, as it does the metal SrVO₃, and VO₂, whose ions really pair."], "structure": {"cell": {"a": 5.38, "b": 5.692, "c": 9.525, "beta": 124}, "sites": [["Bi", "4e", 0.225, 0.061, 0.7284], ["Mg", "2a", 0, 0, 0], ["V", "2d", 0.5, 0, 0.5], ["O", "4e", 0.1677, 0.0341, 0.2545], ["O", "4e", 0.2087, 0.6832, 0.0245], ["O", "4e", 0.3611, 0.2309, 0.0457]], "relaxed_in": "r²SCAN+U (U = 1 eV on V)", "starting_structure": "a calculated one from the Alexandria database"}, "values": {"band_gap_eV": 2.52, "gap_type": "indirect", "valence_top_at": "near k = (0.5, 0.28, 0)", "conduction_bottom_at": "Γ", "least_direct_gap_eV": 2.75, "least_direct_gap_at": "zone-boundary point k = (0.5, 0, 0)", "band_gap_with_spin_orbit_eV": 2.52, "sizes_of_the_largest_moments_within_atomic_spheres_μB": {"V": 0.79}}, "ground_state": {"method": "r²SCAN+U", "program": "dft", "energy_above_hull_meV_per_atom": 54, "band_gap_eV": 1.24, "band_gap_with_spin_orbit_eV": 1.24, "magnetic_order": "ferromagnetic"}, "notes_on_the_results": {"notes": ["Both edges belong to the majority spin.", "Spin–orbit coupling doesn't change the gap in r²SCAN+U on this structure, and so is taken not to change HSE06's."]}, "run_times": {"this_property": ["HSE06 single point with band energies (20 atoms, 36 k-points, bands at 9 k-points, spin-polarised): 51 s on 16 vCPUs (AMD EPYC)."]}}